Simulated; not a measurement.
{"formula": "Zr3MnGa3", "space_group": "C2/m", "property": "electric field gradients and quadrupole couplings", "method": {"name": "r²SCAN", "program": "dft", "known_error": "In our tests on 74 crystals, none a known magnet or with a U, 83 quadrupole couplings lay typically 10% from the measured ones, but small ones can be far off, and in four salts with nearly degenerate d orbitals Fe's Mössbauer splittings were mostly 1.6 to 3 times too large."}, "notes": ["The gradients are for atoms at rest. Vzz is the tensor's principal value of largest size. A coupling is the size of eQVzz/h, for the isotope's tabulated quadrupole moment Q (Stone, IAEA, INDC(NDS)-0833, 2021). A site's number counts its element's sites in the structure's order.", "The gradients are those of the magnetic state, whose order, uneven filling of the orbitals or slight distortion can give a site a gradient or an asymmetry that the structure's symmetry forbids. Where it makes a site's atoms differ, the largest is given. An NQR line leaves out the hyperfine field of that order, which would split it.", "The remaining notes are on the crystal's structure and ground state.", "r²SCAN can give a metal moments that are too large, or that the real one lacks, and can choose the wrong order."], "caution": "Some of these results are doubtful; see the notes after them.", "structure": {"cell": {"a": 10.358, "b": 4.007, "c": 13.292, "beta": 109.65}, "sites": [["Zr", "4i", 0.0145, 0, 0.3733], ["Zr", "4i", 0.1072, 0, 0.923], ["Zr", "4i", 0.2409, 0, 0.2279], ["Mn", "4i", 0.2639, 0, 0.5986], ["Ga", "4i", 0.3751, 0, 0.4534], ["Ga", "4i", 0.3833, 0, 0.9254], ["Ga", "4i", 0.474, 0, 0.7708]], "relaxed_in": "r²SCAN", "starting_structure": "a calculated one from the Alexandria database"}, "values": {"sites": {"Zr1": {"Vzz_1e21_V_per_m2": -3.56, "asymmetry": 0.11, "isotope": "91Zr", "quadrupole_coupling_size_MHz": 15.1, "highest_NQR_line_MHz": 4.53}, "Zr2": {"Vzz_1e21_V_per_m2": 2.93, "asymmetry": 0.48, "isotope": "91Zr", "quadrupole_coupling_size_MHz": 12.5, "highest_NQR_line_MHz": 3.6}, "Zr3": {"Vzz_1e21_V_per_m2": -2.72, "asymmetry": 0.8, "isotope": "91Zr", "quadrupole_coupling_size_MHz": 11.6, "highest_NQR_line_MHz": 3.16}, "Mn": {"Vzz_1e21_V_per_m2": -2.39, "asymmetry": 0.37, "isotope": "55Mn", "quadrupole_coupling_size_MHz": 19.1, "highest_NQR_line_MHz": 5.58}, "Ga1": {"Vzz_1e21_V_per_m2": 5.52, "asymmetry": 0.57, "Vzz_axis": "at 57° to its shortest bond (to Mn)", "isotope": "69Ga", "quadrupole_coupling_size_MHz": 22.8, "highest_NQR_line_MHz": 12.0}, "Ga2": {"Vzz_1e21_V_per_m2": -2.58, "asymmetry": 0.67, "Vzz_axis": "along b", "isotope": "69Ga", "quadrupole_coupling_size_MHz": 10.7, "highest_NQR_line_MHz": 5.73}, "Ga3": {"Vzz_1e21_V_per_m2": 2.91, "asymmetry": 0.03, "Vzz_axis": "towards a neighbouring Ga", "isotope": "69Ga", "quadrupole_coupling_size_MHz": 12.0, "highest_NQR_line_MHz": 6.01}}}, "ground_state": {"method": "r²SCAN", "program": "dft", "energy_above_hull_meV_per_atom": 25, "magnetic_order": "antiferromagnetic"}, "notes_on_the_results": {"notes": ["By Löwdin's projections, Ga1's p orbital along the axis of Vzz holds 0.87 electrons, and the two across it 0.98 each on average; Ga2's p orbital along the axis of Vzz holds 0.92 electrons, and the two across it 0.83 each on average; Ga3's p orbital along the axis of Vzz holds 0.82 electrons, and the two across it 0.95 each on average. These counts move charge from anions to cations, so they compare only between sites with like neighbours, and to about 0.03 electron. In our tests an imbalance of under 0.2 electron followed the gradient poorly.", "At Zr1, Zr2, Zr3 and Mn, a coarser mesh of k-points may change the gradient by up to a quarter, or by 0.04 × 10²¹ V/m² where it is small.", "Where the asymmetry is near 1, Vzz's sign and axis say little."]}, "run_times": {"this_property": ["r²SCAN single point with electric field gradients, 2 runs (14 atoms, spin-polarised): 3.3 min (400 k-points) and 4.1 min (800 k-points) on 16 vCPUs (Intel Xeon).", "r²SCAN single point (14 atoms, 400 k-points, spin-polarised): 1.7 min on 16 vCPUs (AMD EPYC).", "Together these used 2.4 vCPU-hours."]}}